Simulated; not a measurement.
{"formula": "La2YScO6", "space_group": "P2_1/c", "property": "spin–orbit splittings at the band edges", "method": {"name": "r²SCAN with spin–orbit coupling", "program": "dft", "known_error": "In our tests on 11 semiconductors with no atom heavier than tellurium, r²SCAN's split-off energies were typically 5% under the measured ones (in Carrier and Wei, arXiv:cond-mat/0403409), while its gaps are usually too narrow, and its spin splittings have had only one test against measurement (Sakano et al., arXiv:1205.3005)."}, "notes": ["The bands, and so the gap, were made self-consistent with spin–orbit coupling, with no atom moved.", "The crystal has an inversion, which with time reversal keeps every level twofold, so no band's spins are split.", "Coordinates of k are in the reciprocal axes of the conventional cell.", "The remaining notes are on the crystal's structure and ground state.", "The gap in r²SCAN is typically 20 to 30% too narrow, by our tests."], "values": {"r²SCAN_gap_without_the_coupling_eV": 4.71, "r²SCAN_gap_with_the_coupling_eV": 4.72, "valence_top_at": "near k = (0.29, 0.12, −0.29)", "conduction_bottom_at": "Γ", "valence_spin_splitting_meV": 0, "valence_spin_splitting_coefficient_α_eV_Å": 0, "conduction_spin_splitting_meV": 0, "conduction_spin_splitting_coefficient_α_eV_Å": 0}, "structure": {"cell": {"a": 5.776, "b": 5.957, "c": 10.094, "beta": 124.6}, "sites": [["La", "4e", 0.264, 0.0488, 0.7496], ["Y", "2a", 0, 0, 0], ["Sc", "2d", 0.5, 0, 0.5], ["O", "4e", 0.1428, 0.0466, 0.2583], ["O", "4e", 0.266, 0.6915, 0.06], ["O", "4e", 0.374, 0.2056, 0.0631]], "relaxed_in": "r²SCAN", "starting_structure": "a calculated one from the Alexandria database"}, "ground_state": {"method": "r²SCAN", "program": "dft", "energy_above_hull_meV_per_atom": 21, "magnetic_order": "none"}, "notes_on_the_results": {"notes": ["Without the coupling, neither edge is a threefold level that lies clear of the other bands, so no split-off energy is given."]}, "run_times": {"this_property": ["r²SCAN+SOC single point with band energies (20 atoms, 36 k-points, with a search for the band edges over many further k-points): 24 s on 16 vCPUs (AMD EPYC)."]}}